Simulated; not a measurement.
{"formula": "Zr2Co3Ru", "space_group": "P6_3/mmc", "property": "magnetocrystalline anisotropy and orbital moments", "method": {"name": "r²SCAN with spin–orbit coupling, in the projected form, by second variation, summed by tetrahedra, without the spins' canting", "program": "dft", "known_error": "On 20 ferromagnetic metals in our tests, given their measured structures and orders, it had the measured easy direction for 16 and the anisotropy constant within a factor of two for 10, but another order can reverse its sign. r²SCAN has no unique form for spins that can tilt. On 60 random magnets with small cells, in the DFT code but with smearing, older PAW data and coarser k-meshes, the spin–orbit part in its multicollinear form, which we trust less, differed from the projected form's by a median of 21%, and had the other sign for 6."}, "notes": ["The anisotropy is for 0 K, and includes the dipolar energy. We haven't tested the orbital moments against measurements.", "The remaining notes are on the crystal's structure and ground state.", "r²SCAN puts the magnetic metals Cr, Fe and Co too low in energy beside many of their compounds, so one that has been made can seem unstable, most of all where that element is among its competing phases.", "r²SCAN can give a metal moments that are too large, or that the real one lacks, and can choose the wrong order."], "caution": "The crystal's structure or ground state is in some doubt; see the notes after the results.", "values": {"anisotropy_constant_MJ_per_m3": -0.58, "anisotropy_energy_meV_per_magnetic_atom": -0.11, "easy_plane_at_right_angles_to": "c", "direction_is_clear_of_the_k_point_error": true, "orbital_moments_μB": {"spins along c": {"Zr": -0.014, "Co": 0.079, "Ru": 0.021}, "spins along a": {"Zr": -0.014, "Co": 0.077, "Ru": -0.001}}}, "structure": {"cell": {"a": 4.847, "c": 8.613}, "sites": [["Zr", "4f", "1/3", "2/3", 0.0718], ["Co", "6h", 0.8297, 0.6594, 0.25], ["Ru", "2a", 0, 0, 0]], "relaxed_in": "r²SCAN", "starting_structure": "a calculated one from the Alexandria database"}, "ground_state": {"method": "r²SCAN", "program": "dft", "energy_above_hull_meV_per_atom": 112, "magnetic_order": "antiferromagnetic", "kind_of_order_is_decided_in_this_method": false}, "notes_on_the_results": {"notes": ["In the calculated order, spins are parallel out to 4.20 Å, and opposed in half of the Co–Co pairs at 4.54 Å and in none at 4.85 Å. The real crystal's pattern can be another.", "Spin–orbit coupling is added to the collinear state by second variation. In r²SCAN the spin moments within atomic spheres are Zr ±0.26 and ±0.14; Co ±1.55; Ru ±0.07 and 0.00 μB.", "The spins lie in the plane at right angles to c. Along c they cost 0.105 meV per magnetic atom more, so K = −0.58 MJ/m³, to within about 0.02 from the k-points and how they are summed.", "In meV per magnetic atom, the energy along a less that along c is made of −0.061 from spin–orbit coupling in second variation with smearing, −0.006 from removing the smearing and −0.038 from the dipolar fields between the atoms (without a sample's shape). Half the change in each element's spin–orbit energy is Zr −0.038, Co +0.004, Ru −0.027. That splits what two elements cause together equally between them, and would add up to the first part if second order were exact.", "Orbital moments are means over a site's atoms, projected on orthogonalised (Löwdin) atomic orbitals, in second variation, and positive where parallel to the atom's spin.", "The dipolar part is summed over the spin density of the run without spin–orbit coupling. It leaves out each atom's field on itself, taking an atom to be all the points that lie nearest to it.", "In its projected form, r²SCAN sees the spin density only along the direction that is being tested, so a tilt of the spins away from that direction has no exchange field. Symmetry lets the spins cant when they lie along some of these directions. The projected form leaves out the energy of that canting, which can exceed the whole anisotropy, and reverse its sign.", "The finest k-mesh has 1,152 points. The directions' energies are summed on it by tetrahedra, which have no smearing but converge more slowly with the k-mesh. The density, the spin and orbital moments and the elements' shares have a Gaussian smearing of 0.1 eV. The PAW data and the cutoff, of 561 eV, are the defaults of the DFT code.", "The remaining notes are on the crystal's structure and ground state.", "Another structure of this formula, one built by analogy with a form of Zr₂FeCo₃, in space group R-3m, lies 13 meV per atom below the crystal.", "The magnetic order is undecided, since the lowest states are too close to rank with confidence.", "In its magnetic order, a distortion shifts atoms by up to 0.02 Å, which is averaged out in the structure that is given."]}, "run_times": {"this_property": ["r²SCAN single point (24 atoms, 144 k-points, spin-polarised): 81 s on 8 vCPUs (Intel Xeon).", "NumPy and SciPy, dipolar sum over the spin density: 23 s on 8 vCPUs (Intel Xeon).", "r²SCAN single point with force-theorem magnetic anisotropy, continued from the converged state (24 atoms, 144 k-points, 1,152-point k-mesh for the non-self-consistent bands, spin-polarised): 14 min on 8 vCPUs (Intel Xeon).", "Together these used 2.1 vCPU-hours."]}}